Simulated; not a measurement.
{"formula": "Ga2TiO5", "space_group": "Cmcm", "property": "Seebeck coefficient against doping and temperature", "of": {"carriers": "electrons"}, "method": {"name": "Boltzmann equation at a constant relaxation time, on r²SCAN's bands with spin–orbit coupling", "program": "The DFT code and BoltzTraP2 26.3.1", "known_error": "In our only tests with gaps over 1 eV in r²SCAN, on three oxides and TiCoSb, whose gaps reach 2.2 eV, it fell short of all 14 measured coefficients, typically by a third. Our checks add no k-points between the lines that a note describes, so a value can occasionally be off by several times what they show, above all where many bands cross near an edge, as in a supercell."}, "notes": ["Each mass is that of one parabolic band with as many electrons and the same conductivity or Seebeck coefficient.", "The values without an axis are for grains of all orientations side by side.", "While one sign of carrier conducts, the coefficient depends on how the relaxation time changes with energy, and not on its length. The second set of values has scattering in proportion to the density of states, which in doped crystals missed measurements by more, nearly always falling short, and sometimes had the wrong sign.", "Doping only moves the Fermi level in the static crystal's bands, which is crude at 10²¹ per cm³. Phonon drag and polarons are left out, and whether the crystal can be so doped or so heated isn't calculated.", "The remaining notes are on the crystal's structure and ground state.", "In a wide-gap oxide of Ti, V, Nb, Ta, Mo or W, the gap in r²SCAN is typically 0 to 15% below the measured edge of absorption, by our tests."], "caution": "Some of these results are doubtful; see the notes after them.", "values": {"net_doping_per_cm3": [1e+18, 1e+19, 1e+20, 1e+21], "seebeck_coefficient_microvolt_per_K": {"300 K": [-560, -363, -178, -65], "600 K": [-672, -474, -282, -132], "900 K": [-756, -558, -363, -190]}, "seebeck_coefficient_with_scattering_by_density_of_states_microvolt_per_K": {"300 K": [-508, -312, -129, 12], "600 K": [-595, -397, -203, -31], "900 K": [-661, -463, -266, -83]}, "seebeck_coefficient_by_axis_microvolt_per_K": {"a": {"300 K": [-559, -362, -177, -86], "600 K": [-694, -496, -307, -173], "900 K": [-799, -601, -407, -237]}, "b": {"300 K": [-564, -367, -181, -55], "600 K": [-667, -469, -276, -116], "900 K": [-740, -542, -346, -169]}, "c": {"300 K": [-559, -362, -177, -61], "600 K": [-663, -465, -272, -116], "900 K": [-738, -540, -344, -167]}}, "conductivity_over_relaxation_time_1e18_per_ohm_m_s": {"300 K": [0.017, 0.17, 1.6, 12], "600 K": [0.013, 0.13, 1.3, 9.7], "900 K": [0.0091, 0.091, 0.89, 7.3]}, "conductivity_over_relaxation_time_by_axis_1e18_per_ohm_m_s": {"a": {"300 K": [0.012, 0.12, 1.1, 8.9], "600 K": [0.0098, 0.097, 0.95, 8.1], "900 K": [0.0078, 0.078, 0.77, 7.0]}, "b": {"300 K": [0.013, 0.13, 1.3, 10], "600 K": [0.011, 0.11, 1.0, 7.6], "900 K": [0.007, 0.07, 0.68, 5.4]}, "c": {"300 K": [0.025, 0.25, 2.5, 18], "600 K": [0.02, 0.19, 1.9, 13], "900 K": [0.013, 0.12, 1.2, 9.5]}}, "fermi_level_above_the_conduction_band_bottom_eV": {"300 K": [-0.1, -0.04, 0.03, 0.17], "600 K": [-0.27, -0.15, -0.03, 0.13], "900 K": [-0.49, -0.31, -0.13, 0.07]}, "conductivity_mass_in_electron_masses": {"300 K": [1.7, 1.7, 1.7, 2.3], "600 K": [2.1, 2.1, 2.2, 2.9], "900 K": [3.1, 3.1, 3.2, 3.9]}, "seebeck_mass_in_electron_masses": {"300 K": [1.7, 1.7, 1.7, 2.2], "600 K": [2.0, 2.0, 2.0, 2.5], "900 K": [2.5, 2.5, 2.6, 2.9]}, "highest_power_factor_over_relaxation_time_1e10_W_per_m_K2_s": {"300 K": 5.4, "600 K": 17, "900 K": 26}, "doping_at_that_power_factor_per_cm3": {"300 K": 2e+20, "600 K": 1e+21, "900 K": 1e+21}, "seebeck_coefficient_at_that_power_factor_microvolt_per_K": {"300 K": -136, "600 K": -132, "900 K": -190}, "gap_of_these_bands_eV": 3.39}, "structure": {"cell": {"a": 3.618, "b": 9.808, "c": 9.999}, "sites": [["Ga", "8f", 0, 0.1375, 0.0577], ["Ti", "4c", 0, 0.8217, 0.25], ["O", "4c", 0, 0.2507, 0.25], ["O", "8f", 0, 0.0459, 0.6186], ["O", "8f", 0, 0.3076, 0.5751]], "relaxed_in": "r²SCAN", "starting_structure": "a calculated one from the Materials Project"}, "ground_state": {"method": "r²SCAN", "program": "dft", "energy_above_hull_meV_per_atom": 43, "magnetic_order": "none"}, "notes_on_the_results": {"notes": ["The bands have a gap of 3.39 eV, against a gap of 3.39 eV without spin–orbit coupling.", "Within 0.3 eV of their bottom, the conduction bands have minima at Γ (one valley), at the zone-boundary point k = (0, 1, 0) (one valley, 0.17 eV higher), at a point near k = (0, 0.57, 0) (2 valleys, 0.26 eV higher) and at the zone-boundary point k = (0.5, 0.5, 0) (2 valleys, 0.29 eV higher). Here k is in the reciprocal axes of the conventional cell. Valleys with a barrier of under 15 meV between them count as one. Where two bands cross, the interpolation can make the crossing look like a valley.", "The sums count the calculated bands' states within 1.2 eV of the band edges, with BoltzTraP2's limit on the Fermi function's argument (fd._FD_XMAX) set to 60. For the second set, our script finds the mean squared velocity at each energy in bins of 0.005 meV, on up to eight randomly shifted k-meshes.", "BoltzTraP2 interpolated the bands from 537 k-points that symmetry leaves distinct, and misses further points near the edges by about 1 meV. The crystal's lattice planes lie up to 10.0 Å apart, so each k-point near a band edge was put on a line of 12 across the zone, at right angles to those planes. As a check, the sums were repeated with lines of half as many, and with a Fourier series that is smoother from one line to the next, each time with other random shifts. That changes the given tables of Seebeck coefficients and conductivities by 4% or less, with a coefficient's size taken as at least 86 μV/K and at most 500.", "The highest power factor is sought among the dopings of 10¹⁷ to 10²¹ per cm³ that give the coefficient the carriers' own sign, and leave the Fermi level within 0.5 eV of the gap. At 600 and 900 K it is still rising at one of those limits."]}, "run_times": {"this_property": ["r²SCAN+SOC single point with band energies, 3 runs (16 atoms, 80 k-points): from 8 s (bands at 5 k-points) to 35 s (bands at 161 k-points) on 16 vCPUs (AMD EPYC), summing to 66 s.", "r²SCAN+SOC single point with band energies, 2 runs (16 atoms, 80 k-points): 1.7 min (bands at 178 k-points) and 5.1 min (bands at 179 k-points) on 16 vCPUs (Intel Xeon).", "BoltzTraP2, band interpolation and Boltzmann transport, 3 runs (16 atoms, 16 bands): from 30 s (286 irreducible k-points) to 34 s (537 irreducible k-points) on 4 vCPUs (AMD EPYC), summing to 96 s.", "BoltzTraP2, band interpolation and search for valleys (16 atoms, 16 bands, 186 irreducible k-points): 4 s on 4 vCPUs (AMD EPYC).", "Together these used 2.2 vCPU-hours."]}}